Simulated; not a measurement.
{"formula": "CuHgI2", "space_group": "P2/m", "property": "orbital make-up of the electronic states", "method": {"name": "r²SCAN+rVV10, with Löwdin's projections of the states", "program": "our DFT code", "known_error": "In our tests on 61 crystals, our DFT code and VASP agreed within 0.05 eV on a centre and 1 point on a share nine times in ten, but another choice of orbitals often changes a share by 10 to 60% of itself, and typically moves a centre by 0.1 eV, or by 0.3 for an early metal's d and 0.7 for a metal's p."}, "notes": ["Our DFT code projects the states on free atoms' orbitals, made orthogonal by Löwdin's method, and our own script averages over energy, so counts and shares are approximate.", "A shell's centre is the mean energy of the middle 80% of its filled states, over all its element's atoms, and its marks are the means around their 10% and 90% points. Its count includes its share of the bonds, so a formally empty shell has one too.", "Energies are from the valence-band top, and states are counted down to −12 eV, or −17 for Hg 5d and I 5p. A shell may have gaps between its marks, so its centre is a mean and needn't be a level. Weight in a distant band can pull a mark far out, and the centre too.", "The shares of the highest filled and the lowest empty state are means over any states that are degenerate with them. Those within 0.3 eV can differ, since a flatter band nearby can outweigh that state.", "These states are calculated without spin–orbit coupling, which would split Hg 5d and I 5p.", "The remaining notes are on the crystal's structure and ground state.", "r²SCAN binds monovalent Cu in halides too weakly against divalent Cu and the metal, by 0.3 to 0.5 eV for each Cu atom in our tests against measurement. So it makes the real CuCl, CuBr and CuI unstable, and halides with less Cu too stable.", "r²SCAN+rVV10 puts Cu's and Ag's filled d levels too high, so such a compound's gap is typically 1 to 2 eV too narrow, and can close."], "caution": "Some of these results are doubtful; see the notes after them.", "values": {"filled_shells": {"Cu 3d": {"electrons_per_atom": 9.8, "centre_eV": -1.65, "lower_mark_eV": -3.2, "upper_mark_eV": -0.7}, "Hg 5d": {"electrons_per_atom": 10.0, "centre_eV": -6.83, "lower_mark_eV": -7.7, "upper_mark_eV": -6.1}, "I 5p": {"electrons_per_atom": 5.5, "centre_eV": -3.0, "lower_mark_eV": -5.2, "upper_mark_eV": -0.8}}, "shares_within_0.3_eV_of_the_valence_band_top_percent": {"I 5p": 49, "Cu 3d": 44, "Hg 5d": 1, "the rest": 7}, "shares_within_0.3_eV_of_the_conduction_band_bottom_percent": {"I 5p": 29, "Cu 3d": 4, "Hg 5d": 1, "the rest": 65}, "shares_of_the_highest_filled_state_percent": {"I 5p": 53, "Cu 3d": 38, "Hg 5d": 1, "the rest": 8}, "shares_of_the_lowest_empty_state_percent": {"I 5p": 30, "Cu 3d": 4, "Hg 5d": 1, "the rest": 65}}, "structure": {"cell": {"a": 6.863, "b": 4.262, "c": 9.379, "beta": 108.74}, "sites": [["Cu", "2m", 0.0444, 0, 0.3752], ["Hg", "2n", 0.4431, 0.5, 0.1212], ["I", "2m", 0.3356, 0, 0.6384], ["I", "2n", 0.0943, 0.5, 0.2288]], "relaxed_in": "r²SCAN+rVV10", "starting_structure": "a calculated one from the Alexandria database"}, "ground_state": {"method": "r²SCAN+rVV10", "program": "our DFT code", "energy_above_hull_meV_per_atom": 58, "magnetic_order": "none"}, "notes_on_the_results": {"notes": ["The rest of the states lies in shells that aren't named, such as most elements' outer s, or in no orbital, as between the atoms. At the conduction-band bottom it is so large that the named shells are a poor description. Most metals' empty p shells aren't projected on, so their neighbours' counts and shares take in part of that weight."]}, "run_times": {"this_property": ["Our DFT code, r²SCAN+rVV10 single point with density of states (8 atoms, 72 k-points, 819-point k-mesh for the density of states): 40 s on 16 vCPUs (Intel Xeon)."]}}